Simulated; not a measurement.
{"formula": "CoRuP", "space_group": "P4/nmm", "property": "Mössbauer parameters", "of": {"nucleus": "99Ru"}, "method": {"name": "r²SCAN", "program": "dft", "known_error": "In our tests its isomer shifts missed 11 measured ones by 0.06 mm/s on average, of a range of 1.9."}, "notes": ["The parameters are for atoms at rest. Velocities are for the γ ray of 89.4 keV. The coupling is eQVzz, for the excited level's tabulated quadrupole moment Q of +231 mb (Stone, IAEA, INDC(NDS)-0833, 2021).", "The hyperfine field rests on the calculated magnetic order, leaves out its orbital and dipolar parts, which can be as large, and isn't given as a value. In our tests on two oxides, with parallel spins, it was 0.9 and 2.9 times the measured one.", "The isomer shift is against Ru metal, from the density at the nucleus by a straight line that is fitted to the measured shifts of 11 sites. Four of those are complex ions, which we calculated in salts of our own choice. We haven't compared this nucleus's calculated couplings with measured ones.", "The gradients are those of the magnetic state, whose order, uneven filling of the orbitals or slight distortion can give a site a gradient or an asymmetry that the structure's symmetry forbids.", "The gradient at Ru depends on how its open d shell is filled, which spin–orbit coupling, left out here, can change. In our tests on four salts of Fe with nearly degenerate d orbitals, the splittings were mostly 1.6 to 3 times too large.", "The remaining notes are on the crystal's structure and ground state.", "r²SCAN puts the magnetic metals Cr, Fe and Co too low in energy beside many of their compounds, so one that has been made can seem unstable, most of all where that element is among its competing phases.", "r²SCAN can give a metal moments that are too large, or that the real one lacks, and can choose the wrong order."], "caution": "The crystal's structure or ground state is in some doubt; see the notes after the results.", "values": {"sites": {"Ru": {"isomer_shift_mm_per_s": -0.65, "quadrupole_coupling_mm_per_s": -0.86, "Vzz_1e21_V_per_m2": -11.1, "asymmetry": 0, "Vzz_axis": "along c (towards a neighbouring P)", "contact_hyperfine_field_T": null}}}, "structure": {"origin_choice": 2, "cell": {"a": 3.543, "c": 5.654}, "sites": [["Co", "2a", 0.75, 0.25, 0], ["Ru", "2c", 0.25, 0.25, 0.3607], ["P", "2c", 0.25, 0.25, 0.7594]], "relaxed_in": "r²SCAN", "starting_structure": "a calculated one from the Alexandria database"}, "ground_state": {"method": "r²SCAN", "program": "dft", "energy_above_hull_meV_per_atom": 34, "magnetic_order": "ferromagnetic"}, "notes_on_the_results": {"notes": ["At Ru the calculation gives a contact hyperfine field of −28.5 T, counted as positive along the crystal's net spin moment.", "By Löwdin's projections, Ru's d orbitals hold 7.42 electrons, and dxy + dx²−y² − (dxz + dyz)/2 − dz² is −0.09, with z along the axis of Vzz. These counts move charge from anions to cations, so they compare only between sites with like neighbours, and to about 0.03 electron. A positive imbalance makes Vzz more positive, but uneven p orbitals, which aren't counted, often outweigh it.", "The remaining notes are on the crystal's structure and ground state.", "The crystal lies 34 meV per atom above another structure of this formula, one built by analogy with a form of FeCoP, in space group Pnma.", "The ground state leaves out spin–orbit coupling, which is strong on Ru, and can change or remove the moments, and with them the order and any gap."]}, "run_times": {"this_property": ["r²SCAN single point with electric field gradients, 2 runs (6 atoms, spin-polarised): 25 s (2,592 k-points) and 38 s (5,120 k-points) on 16 vCPUs (AMD EPYC).", "r²SCAN single point (6 atoms, 1,568 k-points, spin-polarised): 53 s on 4 vCPUs (AMD EPYC).", "Together these used 20 vCPU-minutes."]}}